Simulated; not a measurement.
{"formula": "Sr2ZnBiSb", "space_group": "P2_1/m", "property": "electric field gradients and quadrupole couplings", "method": {"name": "r²SCAN+rVV10", "program": "dft", "known_error": "In our tests on 74 crystals, 83 quadrupole couplings of various elements lay typically 10% from the measured ones, and within 25% four times in five, though small ones can be far off."}, "notes": ["The gradients are for atoms at rest. Vzz is the tensor's principal value of largest size. A coupling is the size of eQVzz/h, for the isotope's tabulated quadrupole moment Q (Stone, IAEA, INDC(NDS)-0833, 2021, and for Bi arXiv:2503.19488). A site's number counts its element's sites in the structure's order. The gradients are calculated with harder PAW data than usual, which can change the gradients at elements other than Bi by about a tenth.", "Spin–orbit coupling is left out, which can move the gradients at and beside Bi and Sb. In our tests it moved some heavy elements' by next to nothing, and Bi's in Bi₂Se₃ by over half."], "caution": "Some of these results are doubtful; see the notes after them.", "structure": {"cell": {"a": 6.971, "b": 4.819, "c": 9.698, "beta": 92.96}, "sites": [["Sr", "2e", 0.1832, 0.25, 0.3571], ["Sr", "2e", 0.2537, 0.25, 0.9024], ["Zn", "2e", 0.5186, 0.25, 0.6394], ["Bi", "2e", 0.7059, 0.25, 0.3826], ["Sb", "2e", 0.7567, 0.25, 0.8666]], "relaxed_in": "r²SCAN+rVV10", "starting_structure": "a calculated one from the Alexandria database"}, "values": {"sites": {"Sr1": {"Vzz_1e21_V_per_m2": 2.16, "asymmetry": 0.43, "isotope": "87Sr", "quadrupole_coupling_size_MHz": 15.9, "highest_NQR_line_MHz": 2.61}, "Sr2": {"Vzz_1e21_V_per_m2": -0.64, "asymmetry": 0.06, "isotope": "87Sr", "quadrupole_coupling_size_MHz": 4.75, "highest_NQR_line_MHz": 0.792}, "Zn": {"Vzz_1e21_V_per_m2": -2.8, "asymmetry": 0.0, "isotope": "67Zn", "quadrupole_coupling_size_MHz": 8.27, "highest_NQR_line_MHz": 2.48}, "Bi": {"Vzz_1e21_V_per_m2": 27.9, "asymmetry": 0.79, "Vzz_axis": "along b", "isotope": "209Bi", "quadrupole_coupling_size_MHz": 285, "highest_NQR_line_MHz": 44.9}, "Sb": {"Vzz_1e21_V_per_m2": 21.8, "asymmetry": 0.51, "isotope": "121Sb", "quadrupole_coupling_size_MHz": 286, "highest_NQR_line_MHz": 82.0}}}, "ground_state": {"method": "r²SCAN+rVV10", "program": "dft", "energy_above_hull_meV_per_atom": 24, "magnetic_order": "none"}, "notes_on_the_results": {"notes": ["By Löwdin's projections, Bi's p orbital along the axis of Vzz holds 1.33 electrons, and the two across it 1.40 each on average. These counts move charge from anions to cations, so they compare only between sites with like neighbours, and to about 0.03 electron. In our tests an imbalance of under 0.2 electron followed the gradient poorly.", "At Sr1, Sr2, Zn and Sb, a coarser mesh of k-points may change the gradient by up to a quarter, or by 0.04 × 10²¹ V/m² where it is small.", "The remaining notes are on the crystal's structure and ground state.", "The ground state's bands, in r²SCAN+rVV10, touch or overlap only slightly, and that functional can close a real gap.", "Spin–orbit coupling takes the ground state's density of states at the Fermi level from 0.04 to 0.07 per eV per atom."]}, "run_times": {"this_property": ["r²SCAN+rVV10 single point with electric field gradients, 2 runs (10 atoms, 800 eV cutoff): 43 s (576 k-points) and 1.8 min (1,260 k-points) on 16 vCPUs (AMD EPYC).", "r²SCAN+rVV10 single point (10 atoms, 280 k-points): 25 s on 16 vCPUs (Intel Xeon).", "Together these used 47 vCPU-minutes."]}}